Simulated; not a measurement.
{"formula": "TeBr4", "space_group": "C2/c", "property": "Bader charges", "method": {"name": "r²SCAN+rVV10, with Bader's analysis of the density", "program": "our DFT code", "known_error": "In our tests on over 100 crystals, our DFT code's and VASP's mean charges of an element differed by 0.01 e in the median, and by about 0.3 e at most, in perchlorates, where our DFT code's match a calculation with all the electrons."}, "notes": ["Sites are numbered by element in the order of the structure's list, and are given only where an element's atoms differ by 0.05 e or more.", "A Bader charge is not an oxidation state: in a salt it's usually smaller, and in an alloy it also counts how the atoms share the space.", "Our own script averages the atoms' charges, and gives any maximum of the density on a bond between two like atoms of a non-metal or metalloid to those atoms.", "The values leave out spin–orbit coupling.", "The remaining notes are on the crystal's structure and ground state.", "The gap of a halide in r²SCAN+rVV10 is typically 25 to 35% too narrow, by our tests.", "With spin–orbit coupling a gap in r²SCAN+rVV10 is usually too narrow, so it needn't be nearer the real one than the gap without."], "values": {"mean_charges_e": {"Te": 1.42, "Br": -0.36}, "charges_of_unlike_sites_e": {"Br1": -0.31, "Br2": -0.4}, "mean_basin_volumes_Å3": {"Te": 20.3, "Br": 36.6}}, "structure": {"cell": {"a": 12.484, "b": 7.832, "c": 6.833, "beta": 90.17}, "sites": [["Te", "4e", 0, 0.1582, 0.25], ["Br", "8f", 0.1242, 0.3733, 0.096], ["Br", "8f", 0.1295, 0.1308, 0.5726]], "relaxed_in": "r²SCAN+rVV10", "starting_structure": "a calculated one from the Open Quantum Materials Database"}, "ground_state": {"method": "r²SCAN+rVV10", "program": "our DFT code", "energy_above_hull_meV_per_atom": 0, "magnetic_order": "none"}, "run_times": {"this_property": ["Our DFT code, r²SCAN+rVV10 single point with Bader charges (10 atoms, 135 k-points): 18 s on 16 vCPUs (Intel Xeon)."]}}